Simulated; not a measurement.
{"formula": "AgTcO4Br", "space_group": "C2/m", "property": "relaxed structure and formation energy", "method": {"name": "r²SCAN", "program": "dft", "known_error": "On oxides and halides in our tests, it missed measured formation enthalpies by 0.07 eV per atom and volumes by 1% on average. Its competing phases and elements may have used any of our builds. Put on one zero, their energies agreed within 0.13 meV per atom in nine of ten, but about one magnetic run in fifty ended in another state."}, "notes": ["The hull is built from a list of measured and predicted phases of these elements, in the same method. Most of those were relaxed by a learned potential and then loosely by DFT, which in a few left the potential's cell as it was.", "In our tests the cohesive energies of 22 transition metals missed by 0.4 eV per atom on average, and a compound carries its elements' errors in proportion.", "The density takes Tc's mass number as 98.", "A label such as O1 counts that element's sites, in the structure's order.", "Our list of phases has no other structure of this formula, so none was compared.", "Technetium has no stable isotope, so this crystal is radioactive.", "r²SCAN puts Cu's and Ag's filled d levels too high, so such a compound's gap is typically 0.8 to 1.5 eV too narrow, and can close."], "structure": {"cell": {"a": 12.577, "b": 7.134, "c": 6.068, "beta": 103.74}, "sites": [["Ag", "4i", 0.1692, 0, 0.1234], ["Tc", "4i", 0.3644, 0, 0.7395], ["O", "4i", 0.2925, 0, 0.4616], ["O", "4i", 0.4993, 0, 0.7485], ["O", "8j", 0.17, 0.3028, 0.1257], ["Br", "4i", 0.0463, 0, 0.7131]], "relaxed_in": "r²SCAN", "before_relaxation": {"source": "a calculated one from the Alexandria database", "space_group": "C2/m", "cell": {"a": 13.682, "b": 7.237, "c": 6.252, "beta": 106.43}, "sites": [["Ag", "4i", 0.1553, 0, 0.1302], ["Tc", "4i", 0.3577, 0, 0.7417], ["O", "4i", 0.2777, 0, 0.4697], ["O", "4i", 0.4818, 0, 0.7333], ["O", "8j", 0.1663, 0.3017, 0.1178], ["Br", "4i", 0.0365, 0, 0.7133]]}}, "values": {"formation_energy_eV_per_atom": -1.013, "energy_above_hull_meV_per_atom": 38, "cohesive_energy_eV_per_atom": 4.13, "band_gap_eV": 0.84, "gap_is_direct": false, "least_direct_gap_eV": 0.98, "density_g_per_cm3": 4.39, "volume_Å3_per_atom": 18.89, "magnetic_order": "none", "dimensions_of_bonding": 3, "is_polar": false, "nearest_neighbours_Å": {"Tc–O": 1.68, "Ag–O": 2.16, "Br–Br": 2.57}, "neighbours": {"Ag": "3 O (2 at 2.16 and 1 at 2.26 Å) and 2 Br at 2.60 and 3.10 Å [AgO₃Br₂ square pyramid; 2 more O at 3.13 Å]", "Tc": "4 O (1 at 1.68, 1 at 1.71 and 2 at 1.73 Å) [TcO₄ tetrahedron]", "O1": "1 Tc at 1.71 Å and 1 Ag at 2.26 Å (Tc–O–Ag 169°)", "O2": "1 Tc at 1.68 Å", "O3": "1 Tc at 1.73 Å and 1 Ag at 2.16 Å (Tc–O–Ag 144°)", "Br": "1 Br at 2.57 Å and 2 Ag at 2.60 and 3.10 Å"}, "shortest_distances_of_other_pairs_Å": {"Ag–Tc": 3.71}, "lowest_mixture_of_other_formulas": [{"formula": "AgTcO4", "space_group": "I4_1/a", "share_of_atoms": 0.857, "formation_energy_eV_per_atom": -1.227, "structure_is_from": "the Materials Project"}, {"formula": "Br2", "share_of_atoms": 0.143}], "energy_above_that_mixture_meV_per_atom": 38}, "notes_on_the_results": {"notes": ["DFT reaches this structure both by itself and after a learned potential has taken the relaxation's first steps. No distortion of lower symmetry was looked for, except any that an order of spins or orbitals brings, so the crystal may be unstable against one.", "Through its 3 O and 2 Br, Ag shares an edge with 1 Ag, and corners with 3 Tc. Through its 4 O, Tc shares corners with 3 Ag.", "The strongest bonds, judged by their lengths, form a three-dimensional network, which would be layers without the Ag–Br bonds of 3.10 Å or more.", "The formation energy is relative to fcc Ag, hcp Tc, O₂ molecules and solid Br₂.", "No lower state came from starting with parallel or opposed spins.", "The band gap is indirect, from a point near k = (0.62, 0, 0.31) to the zone-boundary point k = (0.5, 0.5, −0.5). The least direct gap lies at a point near k = (0.01, 0.22, 0.5). Here k is in the reciprocal axes of the conventional cell."]}, "run_times": {"relaxation_and_ground_state": ["The learned potential PET-MAD, first guess at the structure, which DFT may not use (14 atoms): 22 s on 4 vCPUs (AMD EPYC).", "r²SCAN single point, 4 runs (14 atoms): from 10 s (48 k-points, light settings) to 35 s (48 k-points, spin-polarised, light settings) on 4 vCPUs (Intel Xeon), summing to 84 s.", "r²SCAN single point, 2 runs (14 atoms, 192 k-points): 11 to 13 s each on 16 vCPUs (Intel Xeon).", "r²SCAN relaxation, 5 runs (14 atoms): from 5 s (48 k-points, 2 steps) to 14 s (64 k-points, 7 steps) on 16 vCPUs, summing to 49 s.", "r²SCAN single point with band energies, 3 runs (14 atoms, 96 k-points): from 8 s (bands at 156 k-points) to 10 s (bands at 76 k-points) on 16 vCPUs (Intel Xeon), summing to 27 s.", "Together these used 34 vCPU-minutes."]}}